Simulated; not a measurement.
{"formula": "MnFe14Ga", "space_group": "Cmmm", "property": "plasma frequency and Fermi velocity", "method": {"name": "r²SCAN", "program": "The DFT code and BoltzTraP2 26.3.1", "known_error": "In our tests on 28 metals, its plasma frequencies missed the measured ones by 13% in the median and were mostly too high, most of all in the magnets Fe and FeSn, at 1.7 and 2.6 times the measured."}, "notes": ["BoltzTraP2 interpolated the bands from 3543 irreducible k-points. The sums over the Fermi surface are at 300 K, without spin–orbit coupling. The plasma frequency is Drude's, unscreened. All electrons are taken to have one mean free path λ, which isn't calculated. Correlations that make electrons heavier are left out.", "These are the figures of the magnetic order that is given, and can change much with that order.", "The remaining notes are on the crystal's structure and ground state.", "r²SCAN puts the magnetic metals Cr, Fe and Co too low in energy beside many of their compounds, so one that has been made can seem unstable, most of all where that element is among its competing phases.", "r²SCAN can give a metal moments that are too large, or that the real one lacks, and can choose the wrong order."], "structure": {"cell": {"a": 5.783, "b": 8.156, "c": 8.11}, "sites": [["Mn", "2a", 0, 0, 0], ["Fe", "2c", 0.5, 0, 0.5], ["Fe", "2d", 0, 0, 0.5], ["Fe", "4e", 0.25, 0.25, 0], ["Fe", "4f", 0.25, 0.25, 0.5], ["Fe", "8n", 0, 0.2484, 0.2476], ["Fe", "8o", 0.2501, 0, 0.2579], ["Ga", "2b", 0.5, 0, 0]], "relaxed_in": "r²SCAN", "starting_structure": "a calculated one from the Alexandria database"}, "values": {"plasma_frequency_eV": 4.55, "rms_fermi_velocity_1e5_m_per_s": 3.59, "resistivity_times_mean_free_path_1e-16_ohm_m2": 11.6, "lowest_plasma_frequency_eV": 4.38, "highest_plasma_frequency_eV": 4.83, "resistivity_times_mean_free_path_along_best_axis_1e-16_ohm_m2": 9.26, "resistivity_times_mean_free_path_along_worst_axis_1e-16_ohm_m2": 13.9, "spin_polarisation_of_current_percent": 63}, "ground_state": {"method": "r²SCAN", "program": "dft", "energy_above_hull_meV_per_atom": 37, "magnetic_order": "ferromagnetic"}, "notes_on_the_results": {"notes": ["The plasma frequency is 4.83 eV along a, 4.41 along c and 4.38 along b, with a root mean square of 4.55.", "The resistivity times λ is 9.26 × 10⁻¹⁶ Ω m² along a, 12.8 along b and 13.9 along c, with a harmonic mean of 11.6.", "The mean plasma frequency is 4.10 eV for the majority spin and 1.97 eV for the minority spin, which add in squares. In these sums the two spins have 0.16 and 0.57 states per eV and atom, with root-mean-square velocities of 6.86 and 1.76 × 10⁵ m/s. With one relaxation time, the current's spin polarisation is 63%, in favour of the majority spin."]}, "run_times": {"this_property": ["r²SCAN single point with band energies, 32 runs (16 atoms, 1,024 k-points, spin-polarised): from 58 s (bands at 78 k-points) to 1.9 min (bands at 193 k-points) on 16 vCPUs (AMD EPYC), summing to 46 min.", "BoltzTraP2, band interpolation and Boltzmann transport, 4 runs (16 atoms, 24 bands): from 15 s (78 irreducible k-points) to 33 s (1,281 irreducible k-points) on 4 vCPUs, summing to 91 s.", "BoltzTraP2, band interpolation and Boltzmann transport (16 atoms, 24 bands, 3,543 irreducible k-points): 62 s on 32 vCPUs (AMD EPYC).", "Together these used 13 vCPU-hours."]}}